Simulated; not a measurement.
{"formula": "C12H32Se2Si4", "space_group": "P-1", "property": "orbital make-up of the electronic states", "method": {"name": "r²SCAN+rVV10, with Löwdin's projections of the states", "program": "our DFT code", "known_error": "In our tests on 61 crystals, our DFT code and VASP agreed within 0.05 eV on a centre and 1 point on a share nine times in ten, but another choice of orbitals often changes a share by 10 to 60% of itself, and typically moves a centre by 0.1 eV, or by 0.3 for an early metal's d and 0.7 for a metal's p."}, "notes": ["Our DFT code projects the states on free atoms' orbitals, made orthogonal by Löwdin's method, and our own script averages over energy, so counts and shares are approximate.", "A shell's centre is the mean energy of the middle 80% of its filled states, over all its element's atoms, and its marks are the means around their 10% and 90% points. Its count includes its share of the bonds, so a formally empty shell has one too.", "Energies are from the valence-band top, and states are counted down to −12 eV, or −17 for Si 3p, C 2p and Se 4p. A shell may have gaps between its marks, so its centre is a mean and needn't be a level. Weight in a distant band can pull a mark far out, and the centre too.", "The shares of the highest filled and the lowest empty state are means over any states that are degenerate with them. Those within 0.3 eV can differ, since a flatter band nearby can outweigh that state.", "These states are calculated without spin–orbit coupling, which would split Se 4p.", "The remaining notes are on the crystal's structure and ground state.", "In a crystal of molecules, the gap in r²SCAN+rVV10 was typically 35 to 45% narrower than by G₀W₀ in our tests."], "caution": "Some of these results are doubtful; see the notes after them.", "values": {"filled_shells": {"Si 3p": {"electrons_per_atom": 2.2, "centre_eV": null, "lower_mark_eV": null, "upper_mark_eV": -1.4}, "C 2p": {"electrons_per_atom": 3.6, "centre_eV": -4.9, "lower_mark_eV": -6.9, "upper_mark_eV": -2.5}, "H 1s": {"electrons_per_atom": 0.6, "centre_eV": -5.37, "lower_mark_eV": -7.0, "upper_mark_eV": -3.3}, "Se 4p": {"electrons_per_atom": 4.1, "centre_eV": -2.34, "lower_mark_eV": -7.4, "upper_mark_eV": -0.1}}, "shares_within_0.3_eV_of_the_valence_band_top_percent": {"Se 4p": 88, "H 1s": 5, "C 2p": 4, "Si 3p": 1, "the rest": 2}, "shares_within_0.3_eV_of_the_conduction_band_bottom_percent": {"H 1s": 18, "Se 4p": 18, "Si 3p": 14, "C 2p": 12, "the rest": 38}, "shares_of_the_highest_filled_state_percent": {"Se 4p": 88, "H 1s": 5, "C 2p": 4, "Si 3p": 1, "the rest": 2}, "shares_of_the_lowest_empty_state_percent": {"Si 3p": 27, "H 1s": 13, "Se 4p": 11, "C 2p": 8, "the rest": 41}}, "structure": {"cell": {"a": 6.082, "b": 7.926, "c": 11.332, "alpha": 103.24, "beta": 95.37, "gamma": 106.63}, "sites": [["Si", "2i", 0.1194, 0.3813, 0.2169], ["Si", "2i", 0.1561, 0.1433, 0.3005], ["C", "2i", 0.0097, 0.539, 0.3294], ["C", "2i", 0.099, 0.7155, 0.931], ["C", "2i", 0.1219, 0.9686, 0.6487], ["C", "2i", 0.2303, 0.9642, 0.1844], ["C", "2i", 0.397, 0.2373, 0.4378], ["C", "2i", 0.4056, 0.5167, 0.1853], ["H", "2i", 0.0135, 0.3519, 0.7096], ["H", "2i", 0.1089, 0.0851, 0.6157], ["H", "2i", 0.1583, 0.5331, 0.6504], ["H", "2i", 0.1324, 0.5999, 0.416], ["H", "2i", 0.1586, 0.8724, 0.5733], ["H", "2i", 0.1735, 0.6126, 0.9505], ["H", "2i", 0.2384, 0.8349, 0.9256], ["H", "2i", 0.2713, 0.018, 0.7233], ["H", "2i", 0.3115, 0.883, 0.2289], ["H", "2i", 0.3492, 0.0288, 0.1292], ["H", "2i", 0.3598, 0.3394, 0.5089], ["H", "2i", 0.3814, 0.6149, 0.1355], ["H", "2i", 0.4192, 0.1294, 0.4783], ["H", "2i", 0.4376, 0.697, 0.5879], ["H", "2i", 0.4902, 0.4303, 0.1297], ["H", "2i", 0.4731, 0.406, 0.7292], ["Se", "2i", 0.0498, 0.2002, 0.9311]], "relaxed_in": "r²SCAN+rVV10", "starting_structure": "a measured one from the Crystallography Open Database"}, "ground_state": {"method": "r²SCAN+rVV10", "program": "our DFT code", "energy_above_hull_meV_per_atom": 115, "magnetic_order": "none"}, "notes_on_the_results": {"notes": ["Part of Si 3p lies far down, among the s bands, which pull its lower mark down to −12.5 eV, and can pull its centre too, which comes out at −4.31 eV, so neither is given as a value.", "The rest of the states lies in shells that aren't named, such as most elements' outer s, or in no orbital, as between the atoms. At the lowest empty state it is so large that the named shells are a poor description."]}, "run_times": {"this_property": ["Our DFT code, r²SCAN+rVV10 single point with density of states (50 atoms, 60 k-points, 400-point k-mesh for the density of states): 90 s on 16 vCPUs (AMD EPYC)."]}}